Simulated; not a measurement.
{"formula": "CaLaFeCrO6", "space_group": "Pc", "property": "electronic permittivity and Born charges", "method": {"name": "HSE06 perturbation theory, with the ions held, on the structure from r²SCAN+U (U = 2.5 eV on Fe and 1 eV on Cr), in its magnetic order", "program": "dft", "known_error": "In our tests of HSE06 on 15 magnetic insulators, beside four in which it gave no value or didn't finish, the electronic permittivity was typically 6% from the measured one, and no crystal's mean error was much over 10%, except in two compounds of Eu, whose values were 20 and 51% too high."}, "notes": ["The indices and the reflectance, at normal incidence, hold well below the gap and above the vibrations, and the polarisability is by Clausius and Mossotti's relation. A single permittivity is a mean over directions, and the single index and the reflectance follow from the mean electronic permittivity. The principal indices are listed lowest first, and the birefringence is their spread.", "Tensors have x along a and y in the plane of a and b, and a Born tensor is that of the atom at its site's listed position, with a row for each direction of the field. An element's sites are numbered in the structure's order.", "The structure's stability wasn't tested in HSE06.", "The remaining notes are on the crystal's structure and ground state.", "In our tests on oxides, the gap in r²SCAN with a U missed measured ones by 0.5 eV on average, and was about as often too wide as too narrow.", "r²SCAN+U can choose the wrong magnetic order, or give one to a crystal that really has none."], "caution": "Some of these results are doubtful; see the notes after them.", "values": {"electronic_permittivity": 5.71, "refractive_index": 2.39, "principal_refractive_indices": [2.345, 2.38, 2.442], "birefringence": 0.097, "reflectance_below_the_gap": 0.168, "electronic_polarisability_Å3_per_formula_unit": 16.6, "electronic_permittivity_tensor": [[5.5, 0, -0.04], [0, 5.66, 0], [-0.04, 0, 5.96]], "born_charges_e": [{"site": "Ca", "mean": 2.47, "tensor": [[2.46, -0.03, 0.02], [0.29, 2.5, 0.05], [-0.06, 0.07, 2.44]]}, {"site": "La", "mean": 4.24, "tensor": [[4.32, 0, 0.08], [0.53, 4.21, 0.04], [-0.04, 0.11, 4.19]]}, {"site": "Fe", "mean": 4.81, "tensor": [[4.68, 0.23, -0.51], [-0.29, 4.82, 0], [0.38, -0.03, 4.92]]}, {"site": "Cr", "mean": 5.68, "tensor": [[5.18, 1.17, 0.1], [0.78, 5.51, 0.03], [-0.33, 0.04, 6.37]]}, {"site": "O1", "mean": -2.77, "tensor": [[-3.08, 0.98, -0.21], [0.94, -3.13, -0.28], [-0.41, -0.23, -2.11]]}, {"site": "O2", "mean": -2.71, "tensor": [[-3.07, 1.05, 0.25], [0.95, -3.0, 0.2], [0.15, 0.23, -2.07]]}, {"site": "O3", "mean": -2.95, "tensor": [[-3.02, 1.37, 0.1], [1.31, -3.58, 0.39], [0.13, 0.46, -2.26]]}, {"site": "O4", "mean": -2.86, "tensor": [[-1.83, -0.05, 0.22], [0.03, -2.2, 0.02], [0.26, 0.07, -4.53]]}, {"site": "O5", "mean": -3.02, "tensor": [[-2.57, -0.01, 0.25], [0.03, -1.74, -0.02], [0.26, 0.01, -4.74]]}, {"site": "O6", "mean": -2.89, "tensor": [[-3.06, 1.33, -0.29], [1.25, -3.39, -0.06], [-0.34, 0.02, -2.22]]}]}, "structure": {"cell": {"a": 5.451, "b": 5.467, "c": 9.368, "beta": 125.39}, "sites": [["Ca", "2a", 0, 0.2116, 0], ["La", "2a", 0.4827, 0.276, 0.4988], ["Fe", "2a", 0.2385, 0.252, 0.7492], ["Cr", "2a", 0.739, 0.249, 0.2488], ["O", "2a", 0.0549, 0.0301, 0.2865], ["O", "2a", 0.4151, 0.4623, 0.2087], ["O", "2a", 0.4957, 0.0224, 0.7173], ["O", "2a", 0.575, 0.2616, 0.0086], ["O", "2a", 0.9188, 0.2358, 0.4933], ["O", "2a", 0.9873, 0.4737, 0.7909]], "relaxed_in": "r²SCAN+U (U = 2.5 eV on Fe and 1 eV on Cr)", "starting_structure": "a calculated one from the Materials Project"}, "ground_state": {"method": "r²SCAN+U", "program": "dft", "energy_above_hull_meV_per_atom": 30, "magnetic_order": "antiferromagnetic"}, "notes_on_the_results": {"notes": ["Where the gap without exact exchange is narrow or closed, as it is here, HSE06's electronic permittivity can be far off."]}, "run_times": {"this_property": ["HSE06 single point (40 atoms, 16 k-points, spin-polarised): 42 min on 16 vCPUs (Intel Xeon).", "HSE06 DFPT permittivity and Born charges with their ground state (40 atoms, 16 k-points, further k-points of its own for the field's response, spin-polarised): 30 min on 32 vCPUs (Intel Xeon).", "Together these used 27 vCPU-hours."]}}